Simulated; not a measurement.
{"material": "amorphous SiO₂/largely crystalline HfO₂ with an oxide layer of Pm", "family": "dipole layers between amorphous silica and largely crystalline hafnia", "design": {"dopant": "Pm", "codopant": null, "share": 50}, "added_cations_1e14_per_cm2": {"Pm": 7.26}, "method": "Learned potentials made this structure. NEP89 quenched the two films, and PET-MAD relaxed them, and then, with every mass set to 25 u, melted the middle of the stack at 5000 K, held it at 3200 K for 4.5 ps, cooled it to 1400 K in 9 ps and then to 100 K, and relaxed it. r²SCAN in our DFT code at 500 eV (PAW, Γ point, dipole correction) then relaxed it for up to 12 steps, towards 0.12 eV/Å. Atoms tagged 0 stayed where the potentials put them, and those tagged 2 moved as one body. The undoped stacks' and crystalline oxides' values were calculated beforehand in our DFT code, with the same PAW files. A threshold shift is the vacuum step of a blank, which is the same stack with a layer of HfO₂, less this stack's. The learned potential is poor for open 4f shells, so it melted La in place of Pm, and only the DFT relaxation tells the two apart. There Pm is trivalent, with its 4f electrons held in the core, so their levels are left out of the gap.", "check_against_measurements": "This method missed its check: for six elements, differences between mean shifts were 0.32 V off, where 0.25 was allowed and predicting no change gives 0.44. That supports a large change's direction, and not its size. The other quantities are unchecked. No measured shift was compared for Pm.", "limits": "There is no silicon channel, gate metal or fixed charge, and the layer was put at the interface by hand. The potentials have no explicit long-range electrostatics. PET-MAD's energies favour large dipoles more than r²SCAN's do, so it probably exaggerates differences between layers. The slab's free faces can set its gap. The melt's height is fixed by an assumed volume for each oxide, which the added thickness mostly repeats.", "note": "This is one small glass. Its step scatters from glass to glass by 0.6 to 1.2 V, depending on the layer, so only the mean of many is a prediction. A state's shares are as our DFT code divides it among the atoms, and another division would give other shares.", "caution": "Some of these results are doubtful; see the notes after them.", "zero_of_the_shifts": "The blank only adds HfO₂ to HfO₂, which should shift nothing, yet its vacuum step lies 0.26 ± 0.05 V from that of the stack with no layer, for an unknown cause. So the zero of these shifts is unsure by about that much, and those from the blank were mostly more negative than the measured ones.", "threshold_shift_of_all_cells_V": {"mean": -0.532, "standard_error": 0.08, "cells": 127, "mean_from_the_stack_with_no_layer": -0.267}, "r2SCAN": {"vacuum_step_hafnia_less_silica_eV": 0.109, "slab_gap_eV": 4.226, "highest_filled_state_shares": {"Si": 0.01, "O": 0.95, "Hf": 0.02, "Pm": 0.02}, "lowest_empty_state_shares": {"Si": 0.0, "O": 0.5, "Hf": 0.37, "Pm": 0.13}, "threshold_shift_V": -0.505, "largest_force_left_eV_per_angstrom": 0.11, "dopants": {"Pm": {"effective_coordination_number": 5.43, "oxygen_bond_angstrom": 2.377, "share_of_its_oxygens_on_Si": 0.41, "share_of_its_oxygens_on_Hf": 0.69}}, "Si_O_Si_bridges": 43, "oxygens_on_one_Si": 11, "O_O_bonds": 0}, "structure_from_the_learned_potentials": {"cell_angstrom": [10.5, 10.5, 31.0], "elements": "Si O O Si Si Si Si O O Si Si O Si O O O O O O Si O O Si O O O O Si O Si O Si O O O O O O Si O O O Si O Si O Si Si O Si O Si Si O O Si O O O O O O O Si O Si O O O O O O O O O O Hf O O O O O O Hf Hf O Hf Hf Hf Hf O Hf O O Hf Hf Hf O O O O O O Hf Hf O O O O O O O Hf O O Hf O O O O O Hf O Hf O O O O O O O Hf O Hf O Hf Hf O O O Hf O Hf Hf O O Pm O O O Pm O O Pm Pm Pm Pm Pm O O O O O Pm", "tags": "11100111110010101000110110011010100010101011100001110010100110110111010111121121121111111211121121112122112111212211122121112212122112112111221111111111111111111111", "positions_angstrom": [[7.982, 2.738, 12.524], [1.722, 4.274, 12.146], [5.769, 8.503, 11.845], [3.596, 3.694, 6.888], [5.059, 10.08, 8.708], [9.35, 5.35, 13.747], [5.504, 4.715, 12.259], [0.535, 10.219, 12.28], [1.139, 8.131, 13.613], [1.232, 8.771, 12.134], [6.963, 6.134, 8.475], [6.933, 4.547, 8.766], [10.3, 0.835, 11.334], [4.485, 0.013, 5.498], [8.39, 6.433, 14.404], [4.47, 0.942, 8.012], [9.017, 1.512, 11.981], [0.477, 1.61, 8.155], [4.698, 9.013, 7.56], [1.615, 8.083, 7.347], [4.351, 4.417, 13.358], [9.986, 5.986, 9.659], [4.222, 6.594, 6.841], [0.919, 1.96, 11.195], [8.06, 3.582, 11.021], [10.227, 4.294, 7.497], [6.672, 10.283, 8.874], [4.448, 9.515, 11.71], [3.343, 2.681, 10.792], [5.058, 1.201, 6.495], [5.82, 2.532, 9.984], [3.952, 9.093, 6.096], [9.975, 0.042, 9.969], [4.401, 7.62, 5.56], [2.312, 8.982, 6.138], [0.42, 6.954, 7.274], [3.987, 7.75, 14.094], [8.428, 6.353, 7.773], [1.791, 3.275, 10.916], [5.656, 6.439, 7.583], [1.972, 7.15, 16.246], [4.059, 3.789, 8.436], [8.172, 0.643, 14.692], [7.352, 1.596, 13.656], [4.482, 3.428, 9.923], [4.502, 2.638, 6.044], [7.608, 0.792, 7.976], [0.862, 3.185, 7.972], [8.03, 2.126, 8.847], [6.798, 7.338, 11.322], [0.557, 7.849, 11.01], [9.806, 6.8, 11.047], [9.959, 5.845, 8.014], [2.048, 3.235, 6.872], [8.4, 7.619, 11.378], [10.395, 0.1, 8.409], [6.593, 7.005, 9.78], [1.39, 3.783, 9.399], [3.802, 5.15, 6.24], [4.408, 9.901, 10.148], [6.309, 3.332, 12.606], [8.996, 0.065, 7.546], [3.746, 7.401, 19.031], [7.94, 2.579, 17.033], [0.916, 9.347, 8.148], [7.259, 3.248, 9.673], [4.858, 4.789, 10.77], [7.728, 9.592, 14.703], [6.688, 1.162, 6.66], [4.609, 0.187, 12.826], [2.917, 7.122, 7.756], [6.386, 6.095, 12.361], [3.986, 0.12, 21.422], [2.574, 4.544, 15.628], [9.183, 7.636, 21.654], [6.881, 0.262, 25.502], [0.186, 3.357, 18.974], [9.78, 0.813, 14.783], [8.811, 6.038, 23.862], [1.649, 3.353, 20.665], [3.989, 5.389, 20.803], [10.075, 3.998, 23.121], [9.486, 2.773, 20.642], [2.638, 8.44, 17.594], [9.573, 6.943, 19.338], [7.468, 7.662, 16.711], [0.522, 10.01, 19.038], [6.002, 5.938, 20.6], [0.306, 2.339, 22.078], [5.409, 5.838, 24.372], [9.013, 4.784, 19.017], [5.831, 2.208, 22.346], [9.902, 10.043, 20.756], [3.722, 9.43, 24.33], [4.307, 8.958, 20.392], [10.46, 5.922, 22.618], [7.748, 7.616, 23.156], [0.338, 5.909, 20.65], [6.832, 1.601, 20.572], [5.596, 9.806, 19.096], [6.794, 4.84, 25.346], [2.698, 1.682, 14.058], [0.514, 7.539, 23.626], [5.641, 9.881, 24.312], [2.315, 6.355, 20.16], [5.993, 8.194, 21.264], [7.555, 2.705, 23.412], [6.384, 6.158, 22.64], [9.298, 8.973, 18.509], [5.844, 5.656, 16.194], [2.133, 2.501, 23.247], [1.548, 0.811, 21.428], [2.886, 0.573, 23.075], [6.207, 7.909, 24.482], [0.194, 5.176, 14.683], [7.497, 5.759, 17.378], [7.577, 6.926, 19.469], [6.527, 0.294, 22.695], [4.767, 4.125, 23.349], [2.727, 9.976, 19.184], [3.655, 6.57, 24.874], [3.13, 4.01, 22.302], [6.188, 4.941, 18.789], [1.009, 5.383, 16.672], [8.69, 9.296, 23.773], [10.034, 0.83, 23.217], [0.428, 3.454, 16.928], [9.046, 2.425, 25.452], [1.786, 5.109, 18.543], [1.982, 5.664, 22.84], [4.602, 1.316, 23.898], [4.557, 2.214, 13.639], [7.649, 1.218, 16.173], [8.324, 0.954, 24.333], [2.965, 7.836, 21.625], [10.33, 9.371, 22.592], [8.448, 4.081, 24.547], [8.978, 2.216, 18.237], [4.142, 2.615, 21.211], [1.053, 9.624, 17.032], [2.605, 7.697, 23.63], [1.6, 9.628, 23.378], [7.596, 3.238, 19.72], [2.884, 1.514, 19.963], [1.015, 1.487, 18.907], [3.974, 9.366, 16.448], [6.196, 7.517, 14.777], [8.139, 4.015, 16.367], [2.875, 8.962, 11.897], [4.978, 2.278, 15.474], [7.547, 9.836, 20.271], [3.817, 2.09, 18.286], [9.956, 5.832, 12.309], [2.783, 9.665, 14.514], [2.469, 5.96, 13.711], [4.424, 4.106, 17.112], [5.328, 0.634, 17.265], [0.688, 2.682, 14.683], [6.666, 4.134, 21.224], [9.796, 6.478, 17.326], [8.899, 3.762, 13.489], [6.563, 2.616, 17.942], [1.112, 7.901, 19.223], [9.5, 8.507, 16.028]]}, "structure_after_r2SCAN": {"cell_angstrom": [10.5, 10.5, 31.0], "elements": "Si O O Si Si Si Si O O Si Si O Si O O O O O O Si O O Si O O O O Si O Si O Si O O O O O O Si O O O Si O Si O Si Si O Si O Si Si O O Si O O O O O O O Si O Si O O O O O O O O O O Hf O O O O O O Hf Hf O Hf Hf Hf Hf O Hf O O Hf Hf Hf O O O O O O Hf Hf O O O O O O O Hf O O Hf O O O O O Hf O Hf O O O O O O O Hf O Hf O Hf Hf O O O Hf O Hf Hf O O Pm O O O Pm O O Pm Pm Pm Pm Pm O O O O O Pm", "tags": "11100111110010101000110110011010100010101011100001110010100110110111010111121121121111111211121121112122112111212211122121112212122112112111221111111111111111111111", "positions_angstrom": [[7.97, 2.61, 12.548], [1.869, 4.455, 12.063], [5.801, 8.446, 11.841], [3.596, 3.694, 6.888], [5.059, 10.08, 8.708], [9.416, 5.192, 13.746], [5.511, 4.621, 12.294], [0.652, 10.21, 12.257], [1.263, 8.083, 13.635], [1.285, 8.72, 12.153], [6.963, 6.134, 8.475], [6.933, 4.547, 8.766], [10.348, 0.84, 11.374], [4.485, 0.013, 5.498], [8.499, 6.286, 14.459], [4.47, 0.942, 8.012], [8.976, 1.38, 11.971], [0.477, 1.61, 8.155], [4.698, 9.013, 7.56], [1.615, 8.083, 7.347], [4.354, 4.332, 13.391], [9.989, 5.978, 9.655], [4.222, 6.594, 6.841], [0.841, 2.11, 11.381], [8.03, 3.504, 11.05], [10.227, 4.294, 7.497], [6.672, 10.283, 8.874], [4.485, 9.449, 11.704], [3.299, 2.633, 10.754], [5.058, 1.201, 6.495], [5.804, 2.494, 9.952], [3.952, 9.093, 6.096], [10.062, 0.076, 9.982], [4.401, 7.62, 5.56], [2.312, 8.982, 6.138], [0.42, 6.954, 7.274], [4.124, 7.606, 14.108], [8.428, 6.353, 7.773], [1.797, 3.346, 10.939], [5.656, 6.439, 7.583], [1.986, 6.938, 16.189], [4.059, 3.789, 8.436], [8.158, 0.488, 14.712], [7.33, 1.445, 13.67], [4.463, 3.386, 9.925], [4.502, 2.638, 6.044], [7.608, 0.792, 7.976], [0.862, 3.185, 7.972], [8.03, 2.126, 8.847], [6.813, 7.268, 11.34], [0.546, 7.803, 11.068], [9.818, 6.732, 11.079], [9.959, 5.845, 8.014], [2.048, 3.235, 6.872], [8.41, 7.545, 11.412], [10.395, 0.1, 8.409], [6.593, 6.976, 9.794], [1.39, 3.783, 9.399], [3.802, 5.15, 6.24], [4.428, 9.876, 10.152], [6.308, 3.23, 12.645], [8.996, 0.065, 7.546], [3.655, 7.154, 18.938], [7.95, 2.375, 17.041], [0.916, 9.347, 8.148], [7.241, 3.235, 9.68], [4.88, 4.715, 10.8], [7.806, 9.405, 14.725], [6.688, 1.162, 6.66], [4.616, 0.094, 12.855], [2.917, 7.122, 7.756], [6.396, 6.019, 12.384], [4.067, -0.236, 21.408], [2.664, 4.406, 15.652], [9.219, 7.248, 21.615], [6.951, -0.15, 25.483], [0.309, 3.061, 18.917], [9.743, 0.798, 14.799], [8.88, 5.626, 23.842], [1.762, 2.969, 20.644], [4.002, 5.041, 20.779], [10.145, 3.586, 23.101], [9.662, 2.374, 20.605], [2.605, 8.281, 17.521], [9.623, 6.513, 19.347], [7.379, 7.457, 16.727], [0.478, 9.712, 19.113], [6.01, 5.596, 20.508], [0.408, 1.921, 22.095], [5.478, 5.426, 24.352], [9.111, 4.455, 19.051], [5.881, 1.755, 22.334], [9.816, 9.726, 20.789], [3.791, 9.018, 24.31], [4.327, 8.658, 20.292], [10.539, 5.506, 22.613], [7.817, 7.204, 23.136], [0.426, 5.533, 20.656], [6.994, 1.117, 20.591], [5.616, 9.55, 19.021], [6.863, 4.428, 25.326], [2.691, 1.55, 14.1], [0.583, 7.127, 23.606], [5.711, 9.469, 24.292], [2.366, 6.071, 20.138], [5.981, 7.797, 21.108], [7.624, 2.293, 23.393], [6.423, 5.79, 22.59], [9.218, 8.736, 18.512], [5.888, 5.401, 15.97], [2.202, 2.089, 23.227], [1.591, 0.382, 21.376], [2.955, 0.161, 23.055], [6.276, 7.497, 24.462], [0.29, 4.958, 14.63], [7.388, 5.548, 17.321], [7.638, 6.587, 19.445], [6.596, -0.118, 22.675], [4.836, 3.713, 23.329], [2.736, 9.694, 19.161], [3.724, 6.158, 24.854], [3.213, 3.628, 22.26], [5.865, 4.996, 18.566], [1.035, 5.168, 16.653], [8.759, 8.884, 23.754], [10.103, 0.418, 23.198], [0.51, 3.209, 16.856], [9.115, 2.013, 25.432], [1.776, 4.819, 18.518], [2.051, 5.252, 22.82], [4.671, 0.904, 23.879], [4.542, 2.134, 13.706], [7.556, 1.013, 16.196], [8.393, 0.542, 24.313], [3.041, 7.484, 21.602], [10.385, 8.978, 22.566], [8.517, 3.669, 24.527], [9.067, 1.942, 18.152], [4.236, 2.23, 21.188], [0.927, 9.326, 17.091], [2.674, 7.285, 23.61], [1.669, 9.216, 23.358], [7.817, 2.697, 19.81], [2.927, 1.206, 19.919], [1.064, 1.177, 18.873], [3.886, 9.372, 16.449], [6.322, 7.276, 14.734], [8.139, 3.803, 16.369], [2.933, 8.867, 11.886], [4.99, 2.121, 15.534], [7.564, 9.268, 20.15], [3.867, 1.87, 18.279], [9.927, 5.696, 12.284], [2.95, 9.519, 14.423], [2.577, 5.875, 13.857], [4.455, 3.881, 17.035], [5.34, 0.492, 17.31], [0.682, 2.527, 14.668], [6.719, 3.797, 21.006], [9.813, 6.247, 17.296], [8.928, 3.615, 13.5], [6.631, 2.453, 18.038], [1.051, 7.642, 19.307], [9.429, 8.292, 16.174]]}, "notes_on_the_results": {"known_limit": "Where our DFT code holds a lanthanide's 4f shell in the core, it uses pslibrary's PAW files with an added f projector. That projector was set by agreement with VASP, so a repeat in VASP isn't wholly independent. "}, "run_times": ["melt and quench of 2 cells with the learned potential PET-MAD, 64 runs (164 atoms): 2,072 to 5,028 s each on 4 vCPUs (AMD EPYC, Intel Xeon).", "r²SCAN relaxation in our DFT code, 128 runs (164 atoms): 156 to 1,005 s each on 16 vCPUs (AMD EPYC, Intel Xeon).", "HSE06 single point in our DFT code, 4 runs (164 atoms): 430 to 716 s each on 16 vCPUs (AMD EPYC, Intel Xeon)."]}